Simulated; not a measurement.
{"formula": "Na2Co(SO4)2·4H2O", "space_group": "P2_1/c", "property": "orbital make-up of the electronic states", "method": {"name": "r²SCAN+U (U = 2.3 eV on Co), with Löwdin's projections of the states", "program": "our DFT code", "known_error": "In our tests on eleven compounds of Cr to Ni, VASP's U, which acts on other orbitals than our DFT code's, gave the d states 1 to 9 points more of the valence edge, in one made the lowest empty state another band's, and moved the d states' centre up by up to 0.4 eV and the anion's p down by up to 0.6 in the five where those were compared, while another choice of orbitals often changes a share by 10 to 60% of itself."}, "notes": ["Our DFT code projects the states on free atoms' orbitals, made orthogonal by Löwdin's method, and our own script averages over energy, so counts and shares are approximate.", "A shell's centre is the mean energy of the middle 80% of its filled states, over all its element's atoms, and its marks are the means around their 10% and 90% points. Its count includes its share of the bonds, so a formally empty shell has one too.", "What a shell has below the lowest energy that is counted, as in the 2s bands of N, O and F, is left out, so its count can be short.", "Energies are from the valence-band top, and states are counted down to −12 eV. A shell may have gaps between its marks, so its centre is a mean and needn't be a level. Weight in a distant band can pull a mark far out, and the centre too.", "The U lowers the filled states of the shell that it acts on and raises the empty ones, so these figures depend on its size.", "The shares of the highest filled and the lowest empty state are means over any states that are degenerate with them. Those within 0.3 eV can differ, since a flatter band nearby can outweigh that state.", "The rest of the states lies in shells that aren't named, such as most elements' outer s, or in no orbital, as between the atoms. Most metals' empty p shells aren't projected on, so their neighbours' counts and shares take in part of that weight.", "The remaining notes are on the crystal's structure and ground state.", "In our tests on oxides, the gap in r²SCAN with a U missed measured ones by 0.5 eV on average, and was about as often too wide as too narrow.", "r²SCAN+U can choose the wrong magnetic order, or give one to a crystal that really has none."], "caution": "The crystal's structure or ground state is in some doubt; see the notes after the results.", "values": {"filled_shells": {"Co 3d": {"electrons_per_atom": 7.2, "centre_eV": -1.95, "lower_mark_eV": -4.9, "upper_mark_eV": -0.1}, "H 1s": {"electrons_per_atom": 0.4, "centre_eV": -7.49, "lower_mark_eV": -8.8, "upper_mark_eV": -4.7}, "S 3p": {"electrons_per_atom": 1.2, "centre_eV": -6.34, "lower_mark_eV": -7.1, "upper_mark_eV": -4.2}, "O 2p": {"electrons_per_atom": 5.0, "centre_eV": -3.61, "lower_mark_eV": -7.5, "upper_mark_eV": -0.8}}, "shares_within_0.3_eV_of_the_valence_band_top_percent": {"Co 3d": 70, "O 2p": 28, "the rest": 1}, "shares_within_0.3_eV_of_the_conduction_band_bottom_percent": {"Co 3d": 96, "O 2p": 2, "the rest": 1}, "shares_of_the_highest_filled_state_percent": {"Co 3d": 82, "O 2p": 16, "the rest": 1}, "shares_of_the_lowest_empty_state_percent": {"Co 3d": 96, "O 2p": 2, "the rest": 1}, "other_spins_edge_below_the_valence_band_top_eV": 0.24, "other_spins_edge_above_the_conduction_band_bottom_eV": 1.26, "top_and_bottom_have_opposite_spins": false}, "structure": {"cell": {"a": 5.488, "b": 8.204, "c": 11.06, "beta": 99.76}, "sites": [["Na", "4e", 0.1213, 0.0737, 0.364], ["Co", "2a", 0, 0, 0], ["H", "4e", 0.2233, 0.6404, 0.3419], ["H", "4e", 0.2331, 0.0498, 0.8175], ["H", "4e", 0.2405, 0.7221, 0.0125], ["H", "4e", 0.3282, 0.6967, 0.6373], ["S", "4e", 0.3754, 0.213, 0.6368], ["O", "4e", 0.1238, 0.54, 0.3336], ["O", "4e", 0.1794, 0.715, 0.5764], ["O", "4e", 0.208, 0.0855, 0.5791], ["O", "4e", 0.3211, 0.1284, 0.0736], ["O", "4e", 0.3554, 0.2289, 0.7693], ["O", "4e", 0.3624, 0.6707, 0.8701]], "relaxed_in": "r²SCAN+U (U = 2.3 eV on Co)", "starting_structure": "a calculated one from the Materials Project"}, "ground_state": {"method": "r²SCAN+U", "program": "our DFT code", "energy_above_hull_meV_per_atom": 0, "magnetic_order": "ferromagnetic", "kind_of_order_is_decided_in_this_method": false}, "notes_on_the_results": {"notes": ["The remaining notes are on the crystal's structure and ground state.", "The magnetic order is undecided, since the lowest states are too close to rank with confidence.", "The electrons with a U may settle in several states, and this is the lowest that a search found in this cell."]}, "run_times": {"this_property": ["Our DFT code, r²SCAN+U single point with density of states (50 atoms, 45 k-points, 350-point k-mesh for the density of states, spin-polarised): 2.3 min on 16 vCPUs (AMD EPYC)."]}}